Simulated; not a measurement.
{"formula": "RaCoO2Br", "space_group": "Cmcm", "property": "band gap", "method": {"name": "HSE06, without phonons or spin–orbit coupling, but for the values that name the coupling", "program": "dft", "known_error": "In our tests on 44 magnetic insulators of 3d metals, HSE06 missed the measured gap, mostly an edge of absorption, by 0.7 eV on average, and was usually too wide."}, "notes": ["Excitations within a partly filled d shell can absorb light far below this gap.", "That is with the moments along c, and is only an estimate, since a magnet's band edges may be other states in the two methods.", "Coordinates of k are in the reciprocal axes of the conventional cell.", "The remaining notes are on the crystal's structure and ground state.", "Nearly all the compounds of Ra from which the hull is built are copies of like elements' compounds, so a missing competing phase is likelier than usual.", "r²SCAN+U can choose the wrong magnetic order, or give one to a crystal that really has none."], "structure": {"cell": {"a": 5.963, "b": 14.543, "c": 5.428}, "sites": [["Ra", "4c", 0, 0.1206, 0.25], ["Co", "4c", 0, 0.4933, 0.25], ["O", "8e", 0.2934, 0, 0], ["Br", "4c", 0, 0.7401, 0.25]], "relaxed_in": "r²SCAN+U (U = 2.3 eV on Co)", "starting_structure": "a guess, made by putting other elements into another crystal's structure, with its cell estimated from like compounds, by learned potentials and a fit to DFT's volumes"}, "values": {"band_gap_eV": 3.7, "gap_type": "direct", "valence_top_at": "zone-boundary point k = (0.5, 0.5, 0.5)", "conduction_bottom_at": "zone-boundary point k = (0.5, 0.5, 0.5)", "least_direct_gap_eV": 3.7, "band_gap_with_spin_orbit_eV": 3.7, "sizes_of_the_largest_moments_within_atomic_spheres_μB": {"Co": 1.73}}, "ground_state": {"method": "r²SCAN+U", "program": "dft", "energy_above_hull_meV_per_atom": 13, "band_gap_eV": 2.19, "band_gap_with_spin_orbit_eV": 2.19, "magnetic_order": "antiferromagnetic"}, "notes_on_the_results": {"notes": ["The valence bands are as high at the zone-boundary point k = (0, 1, 0.5), to within 0.01 eV.", "Spin–orbit coupling doesn't change the gap in r²SCAN+U on this structure, and so is taken not to change HSE06's."]}, "run_times": {"this_property": ["HSE06 single point with band energies (10 atoms, 36 k-points, bands at 3 k-points, spin-polarised): 32 s on 16 vCPUs (Intel Xeon)."]}}